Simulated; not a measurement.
{"formula": "Fe2O3", "space_group": "Ia-3", "property": "magnetic ground state among collinear orders", "method": {"name": "r²SCAN+U (U = 2.5 eV on Fe)", "program": "dft", "known_error": "On oxides and halides with a U in our tests, it told rightly whether a magnet has a net moment or is an antiferromagnet in 158 of 184, missed measured ordered moments by 0.3 μB on average, and gave an order to 10 of 11 that really have none. Its competing phases and elements may have used one too. Put on one zero, their energies agreed within 0.13 meV per atom in nine of ten, but about one magnetic run in fifty ended in another state."}, "notes": ["The moments are spins alone, and a site's is that within a sphere whose radius is about 0.4 of its atom's shortest bond.", "A label such as Fe1 counts that element's sites, in the structure's order.", "A real form can lie above another if it is made at high pressure or temperature. DFT can also misrank two forms, as r²SCAN puts rutile above anatase, and hcp Co above bcc.", "In our tests on oxides, the gap in r²SCAN with a U missed measured ones by 0.5 eV on average, and was about as often too wide as too narrow."], "caution": "Some of these results are doubtful; see the notes after them.", "structure": {"cell": {"a": 9.422}, "sites": [["Fe", "8a", 0, 0, 0], ["Fe", "24d", 0.284, 0, 0.25], ["O", "48e", 0.0944, 0.1424, 0.6314]], "relaxed_in": "r²SCAN+U (U = 2.5 eV on Fe)", "starting_structure": "a calculated one from the Materials Project"}, "values": {"magnetic_order": "antiferromagnetic", "kind_of_order_is_decided_in_this_method": true, "net_moment_μB_per_formula_unit": 0.0, "site_moments_μB": {"Fe1": [3.97, -3.97], "Fe2": [3.92, -3.92]}, "list_of_orders": [{"order": "the ground state's order (spins opposed in 2/3 of the Fe1–Fe2 pairs at 3.10 Å, 2/3 of the Fe2–Fe2 pairs at 3.12 Å and 1/3 of the Fe1–Fe1 pairs at 4.73 Å)", "energy_meV_per_magnetic_atom": -115}, {"order": "spins opposed in 1/3 of the Fe1–Fe2 pairs at 3.10 Å, 1/3 of the Fe2–Fe2 pairs at 3.12 Å and 2/3 of the Fe1–Fe1 pairs at 4.73 Å", "energy_meV_per_magnetic_atom": -114}, {"order": "spins opposed in 1/3 of the Fe1–Fe2 pairs at 3.10 Å, 2/3 of the Fe2–Fe2 pairs at 3.12 Å and 2/3 of the Fe1–Fe1 pairs at 4.73 Å", "energy_meV_per_magnetic_atom": -112}, {"order": "spins opposed in all of the Fe1–Fe2 pairs at 3.10 Å, none of the Fe2–Fe2 pairs at 3.12 Å and none of the Fe1–Fe1 pairs at 4.73 Å", "energy_meV_per_magnetic_atom": -78}, {"order": "parallel spins", "energy_meV_per_magnetic_atom": 0}]}, "measured": ["Measured on Fe2O3 (γ, defect spinel, Fd-3m): saturation moment per atom 0.472 μB (4.2 K).", "Measured on Fe2O3 (γ, Fd-3m): saturation moment per atom 0.48 μB (per Fe8/3O4 formula unit).", "Measured on Fe2O3 (γ (spinel structure), Fd-3m): saturation moment per atom 0.472 μB (1.3 to 4.2 K, ballistic magnetisation)."], "ground_state": {"method": "r²SCAN+U", "program": "dft", "energy_above_hull_meV_per_atom": 39}, "notes_on_the_results": {"notes": ["By their coarse meshes of k-points, the list's energies can be several meV off.", "The crystal lies 39 meV per atom above another structure of this formula, a measured one (COD 2101167) in space group R-3c.", "Spins are opposed in 2/3 of the Fe1–Fe2 pairs at 3.11 Å and in 2/3 of the Fe2–Fe2 pairs at 3.13 Å.", "This is the lowest state found from 54 collinear starts. The list's distances and energies, per Fe, are from rougher runs with fewer k-points, on the structure relaxed from parallel spins. With the two compared states relaxed and with the full k-points, this state lies 126 meV per Fe below parallel spins. The list leaves out further states, from −111 up.", "In its magnetic order, a distortion strains the crystal by up to 0.6% and shifts atoms by up to 0.04 Å, which is averaged out in the structure that is given. Before that averaging, Fe1 has 6 O at 2.00 to 2.07 Å; 1/3 of Fe2 has 6 O at 1.96 to 2.09 Å, 1/3 has 6 O at 1.95 to 2.11 Å and 1/3 has 6 O (2 at 1.98, 2 at 2.03 and 2 at 2.08 Å)."]}}